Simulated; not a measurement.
{"formula": "Ra2USe4", "space_group": "Pbam", "property": "altermagnetism and spin splitting", "method": {"name": "r²SCAN+rVV10", "program": "dft", "known_error": "Its classing of a given order agreed with a second analysis for all 137 antiferromagnets in our tests, and r²SCAN overstated the largest splitting by 40% in the one metal that we set against photoemission (Yang et al., arXiv:2405.12575)."}, "notes": ["These values belong to the calculated collinear order, which may well not be the real one, and another order would have others.", "The remaining notes are on the crystal's structure and ground state.", "Nearly all the compounds of Ra from which the hull is built are copies of like elements' compounds, so a missing competing phase is likelier than usual.", "A partly filled 5f shell has several states in r²SCAN, and a calculation can end in one that is up to 0.1 eV per atom above the lowest, with another gap and another ranking of the magnetic orders.", "The moments on uranium are the spins alone, without the orbital moment, which opposes the spin and is usually as large or larger. The real moments on uranium, and their order, may be quite different, or they may vanish.", "r²SCAN puts the filled 5f levels of uranium too high and the empty ones too low, so the real gap may be much wider than r²SCAN's.", "With spin–orbit coupling a gap in r²SCAN+rVV10 is usually too narrow, so it needn't be nearer the real one than the gap without.", "r²SCAN+rVV10 can choose the wrong magnetic order, or give one to a crystal that really has none."], "caution": "Some of these results are doubtful; see the notes after them.", "values": {"is_altermagnet": true, "largest_spin_moment_within_a_sphere_μB": 2.01, "wave_type": "d", "mean_splitting_in_the_top_1_eV_of_filled_states_eV": 0.001, "mean_splitting_in_the_bottom_1_eV_of_empty_states_eV": 0.002, "largest_splitting_in_those_filled_states_eV": 0.009, "is_clearly_below_other_sorts_of_order": false, "best_other_order_less_best_altermagnet_meV_per_magnetic_atom": 0.1}, "structure": {"cell": {"a": 8.222, "b": 13.026, "c": 4.547}, "sites": [["Ra", "4g", 0.0798, 0.3214, 0], ["U", "2b", 0, 0, 0.5], ["Se", "4g", 0.2119, 0.0529, 0], ["Se", "4h", 0.1318, 0.8042, 0.5]], "relaxed_in": "r²SCAN+rVV10", "starting_structure": "a guess, made by putting other elements into another crystal's structure, with its cell estimated from like compounds, by learned potentials and a fit to DFT's volumes"}, "ground_state": {"method": "r²SCAN+rVV10", "program": "dft", "energy_above_hull_meV_per_atom": 27, "magnetic_order": "antiferromagnetic", "kind_of_order_is_decided_in_this_method": false}, "notes_on_the_results": {"notes": ["In the calculated order, spins are parallel out to 4.55 Å, and opposed in all of the U–U pairs at 7.70 Å and in none at 8.22 Å. The real crystal's pattern can be another.", "It is an altermagnet, of d-wave type. No translation or inversion takes one spin's atoms to the other's, but a twofold screw rotation does. So the two spins' bands are split, with a sign that changes across two surfaces through Γ. Of the orders that were searched, the best that isn't an altermagnet lies within 1 meV per U of it, which is too close to rank. That compares the best order of each sort on the structure and k-points of the search's rougher runs, and so leaves out what each gains by relaxing. The two oppose about the same shares of the near pairs of spins, so a list of orders by those shares may show them as one. An order that alternates from cell to cell is no altermagnet. For each of the 7 distinct ways to double the cell, the one that is most like this order was also run, with no atom moved from this order's own relaxed structure. The lowest of those, which alternates across the (100) planes, lies within 1 meV per U of it, which is too close to rank. The energy that is given for the best other order counts the lowest of the doubled cells too.", "The splittings leave out spin–orbit coupling, and are between each band and the same band of the other spin at its k-point. A mean splitting is over a mesh of 251 k-points that is skewed to keep off the planes where symmetry allows no splitting. The largest splitting found in the top 1 eV of the filled states is 0.009 eV, between −0.39 and −0.38 eV from the valence top, at a point near k = (0.23, 0.31, 0.01). Bands are paired in order of energy, which understates a splitting where they cross. Here k is in the reciprocal axes of the conventional cell.", "The remaining notes are on the crystal's structure and ground state.", "The magnetic order is undecided, since the lowest states are too close to rank with confidence."]}, "run_times": {"this_property": ["r²SCAN+rVV10 single point with band energies (14 atoms, 96 k-points, bands at 125 k-points, spin-polarised): 8.3 min on 16 vCPUs (Intel Xeon).", "r²SCAN+rVV10 single point, 8 runs (spin-polarised): from 2.4 min to 12 min (both of those: 28 atoms, 24 k-points) on 16 vCPUs (Intel Xeon), summing to 47 min.", "Together these used 15 vCPU-hours."]}}